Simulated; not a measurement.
{"formula": "Sr4Hf3TiO12", "space_group": "P-1", "property": "Seebeck coefficient against doping and temperature", "of": {"carriers": "electrons"}, "method": {"name": "Boltzmann equation at a constant relaxation time, on HSE06's bands with spin–orbit coupling, as our own script fitted them to its levels and r²SCAN's", "program": "The DFT code and BoltzTraP2 26.3.1", "known_error": "In our only tests with gaps over 1 eV in r²SCAN, on three oxides and TiCoSb, whose gaps reach 2.2 eV, it fell short of all 14 measured coefficients, typically by a third. Our checks add no k-points between the lines that a note describes, so a value can occasionally be off by several times what they show, above all where many bands cross near an edge, as in a supercell."}, "notes": ["Each mass is that of one parabolic band with as many electrons and the same conductivity or Seebeck coefficient.", "While one sign of carrier conducts, the coefficient depends on how the relaxation time changes with energy, and not on its length. The second set of values has scattering in proportion to the density of states, which in doped crystals missed measurements by more, nearly always falling short, and sometimes had the wrong sign.", "The highest power factor is sought among the dopings of 10¹⁷ to 10²¹ per cm³ that give the coefficient the carriers' own sign, and leave the Fermi level within 0.5 eV of the gap.", "Doping only moves the Fermi level in the static crystal's bands, which is crude at 10²¹ per cm³. Phonon drag and polarons are left out, and whether the crystal can be so doped or so heated isn't calculated.", "The remaining notes are on the crystal's structure and ground state.", "In a wide-gap oxide of Ti, V, Nb, Ta, Mo or W, the gap in r²SCAN is typically 0 to 15% below the measured edge of absorption, by our tests."], "caution": "Some of these results are doubtful; see the notes after them.", "structure": {"cell": {"a": 5.714, "b": 5.716, "c": 8.1, "alpha": 90.03, "beta": 90.09, "gamma": 89.94}, "sites": [["Sr", "2i", 0.0183, 0.5019, 0.7429], ["Sr", "2i", 0.4837, 1.0018, 0.2575], ["Hf", "1a", 0, 0, 0], ["Hf", "1b", 0, 0, 0.5], ["Hf", "1e", 0.5, 0.5, 0], ["Ti", "1h", 0.5, 0.5, 0.5], ["O", "2i", 0.0123, 0.9411, 0.251], ["O", "2i", 0.2053, 0.2952, 0.0282], ["O", "2i", 0.2434, 0.2693, 0.4732], ["O", "2i", 0.2693, 0.7561, 0.529], ["O", "2i", 0.2952, 0.7946, 0.9691], ["O", "2i", 0.5064, 0.5541, 0.2579]], "relaxed_in": "r²SCAN", "starting_structure": "a calculated one from the Materials Project"}, "values": {"net_doping_per_cm3": [1e+18, 1e+19, 1e+20, 1e+21], "seebeck_coefficient_microvolt_per_K": {"300 K": [-539, -341, -146, -20], "600 K": [-600, -402, -204, -51], "900 K": [-639, -441, -244, -84]}, "seebeck_coefficient_with_scattering_by_density_of_states_microvolt_per_K": {"300 K": [-530, -332, -140, 1], "600 K": [-589, -391, -193, -3], "900 K": [-618, -420, -221, -20]}, "seebeck_coefficient_by_axis_microvolt_per_K": {"best conducting": {"300 K": [-539, -341, -146, -18], "600 K": [-599, -401, -204, -43], "900 K": [-636, -438, -241, -72]}, "second": {"300 K": [-539, -341, -146, -19], "600 K": [-600, -402, -204, -45], "900 K": [-637, -439, -242, -73]}, "third": {"300 K": [null, null, null, null], "600 K": [null, null, null, -355], "900 K": [null, null, null, -323]}}, "conductivity_over_relaxation_time_1e18_per_ohm_m_s": {"300 K": [0.034, 0.33, 3.3, 25], "600 K": [0.032, 0.32, 3.1, 25], "900 K": [0.03, 0.3, 2.9, 23]}, "conductivity_over_relaxation_time_by_axis_1e18_per_ohm_m_s": {"best conducting": {"300 K": [0.052, 0.52, 5.1, 39], "600 K": [0.05, 0.5, 4.9, 37], "900 K": [0.046, 0.46, 4.5, 34]}, "second": {"300 K": [0.048, 0.48, 4.7, 37], "600 K": [0.046, 0.46, 4.5, 35], "900 K": [0.043, 0.43, 4.2, 32]}, "third": {"300 K": [null, null, null, null], "600 K": [null, null, null, 1.6], "900 K": [null, null, null, 3.2]}}, "fermi_level_above_the_conduction_band_bottom_eV": {"300 K": [-0.1, -0.04, 0.03, 0.32], "600 K": [-0.25, -0.13, 0.0, 0.3], "900 K": [-0.42, -0.24, -0.04, 0.27]}, "conductivity_mass_in_electron_masses": {"300 K": [0.84, 0.84, 0.86, 1.1], "600 K": [0.88, 0.89, 0.9, 1.1], "900 K": [0.94, 0.95, 0.96, 1.2]}, "seebeck_mass_in_electron_masses": {"300 K": [1.4, 1.4, 1.3, 0.66], "600 K": [1.1, 1.1, 1.1, 0.86], "900 K": [1.0, 1.0, 1.0, 0.98]}, "highest_power_factor_over_relaxation_time_1e10_W_per_m_K2_s": {"300 K": 7.1, "600 K": 13, "900 K": 20}, "doping_at_that_power_factor_per_cm3": {"300 K": 8e+19, "600 K": 1e+20, "900 K": 3e+20}, "seebeck_coefficient_at_that_power_factor_microvolt_per_K": {"300 K": -168, "600 K": -172, "900 K": -168}, "gap_of_these_bands_eV": 4.33}, "ground_state": {"method": "r²SCAN", "program": "dft", "energy_above_hull_meV_per_atom": 12, "magnetic_order": "none"}, "notes_on_the_results": {"notes": ["The bands are r²SCAN's, corrected by a fit to HSE06's own levels at 40 k-points. Near the edges the fit misses a point that is left out of it by about 3 meV, on average.", "The bands have a gap of 4.33 eV, against a gap of 3.18 eV in r²SCAN with spin–orbit coupling.", "Within 0.3 eV of their bottom, the conduction bands have minima at Γ (one valley).", "The sums count the calculated bands' states within 1.2 eV of the band edges, with BoltzTraP2's limit on the Fermi function's argument (fd._FD_XMAX) set to 60. For the second set, our script finds the mean squared velocity at each energy in bins of 0.005 meV, on up to eight randomly shifted k-meshes.", "BoltzTraP2 interpolated the bands from 1,178 k-points that symmetry leaves distinct, and misses further points near the edges by about 1 meV. The crystal's lattice planes lie up to 8.1 Å apart, so each k-point near a band edge was put on a line of 12 across the zone, at right angles to those planes. As a check, the sums were repeated with lines of half as many, and with a Fourier series that is smoother from one line to the next, each time with other random shifts. That changes the given tables of Seebeck coefficients and conductivities by 2% or less, with a coefficient's size taken as at least 86 μV/K and at most 500. The values along an axis are null wherever it conducts under 2% as well as the best, since the fit's errors of a few meV can exceed the bands' own dispersion along it.", "The values without an axis are for grains of all orientations side by side. In so low a symmetry the axes are the conductivity's principal ones, which are found anew at each doping and temperature. It can conduct under 5% as well along the third as it does at best, so the coefficient there is of little use."]}, "run_times": {"this_property": ["r²SCAN+SOC single point with band energies, 11 runs (20 atoms, 36 k-points): from 18 s (bands at 10 k-points) to 2.2 min (bands at 72 k-points) on 16 vCPUs, summing to 13 min.", "Gaussian-process model of a hybrid's correction to the bands, 3 runs: 4 to 6 s each on 4 vCPUs (AMD EPYC), summing to 15 s.", "HSE06+SOC single point with band energies, 4 runs (20 atoms, 18 k-points, light settings): from 1.9 min (bands at 6 k-points) to 2.1 min (bands at 9 k-points) on 32 vCPUs (Intel Xeon), summing to 8.0 min.", "r²SCAN+SOC single point with band energies, 8 runs (20 atoms, 36 k-points): from 59 s to 2.1 min (both of those: bands at 80 k-points) on 16 vCPUs (Intel Xeon), summing to 13 min.", "BoltzTraP2, band interpolation and Boltzmann transport, 3 runs (20 atoms, 17 bands): from 29 s to 35 s (both of those: 1,178 irreducible k-points) on 4 vCPUs (AMD EPYC), summing to 98 s.", "BoltzTraP2, band interpolation and search for valleys (20 atoms, 17 bands, 546 irreducible k-points): 7 s on 4 vCPUs (AMD EPYC).", "Together these used 11 vCPU-hours."]}}